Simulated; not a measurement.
{"formula": "Ag3BiCd2O6", "space_group": "C2/m", "property": "lattice thermal conductivity", "of": {"temperature_K": 600}, "method": {"name": "the phonons' Boltzmann equation with three-phonon, four-phonon and isotope scattering but none by electrons, and wave-like tunnelling between branches, on forces from r²SCAN", "program": "The DFT code, phono3py 4.13 and FourPhonon 1.3, with our own scripts for the force constants", "known_error": "In our tests near 300 K, some in PBEsol, crystals that were too anharmonic for this method or had imaginary modes came out at 0.3 to 4 times the measured value."}, "notes": ["The crystal is taken as perfectly ordered, and any mixing of its elements on one kind of site, as in a solid solution, would usually lower the conductivity, and greatly if their masses differ widely.", "In r²SCAN the crystal has no gap, or one of under 0.1 eV. Heat that electrons carry, which is most of a good metal's, is left out, and so is their scattering of phonons. In our test, InAs, InSb and black phosphorus, whose calculated gaps are under 0.1 eV, came within 13% of their measured conductivities. Cu, TiC and θ-TaN came within 15% of the lattice's part in published calculations that have that scattering, but W was 4 times as high. Al was about 2 to 3.5 times as high as published even without it. TiN, HfN, TaC and NbC, which were checked for their high values, were 4 to 9 times as high as published lattice parts.", "The supercells' electrons are smeared by 0.2 eV, which weakens any anomaly that comes from the Fermi surface.", "Wavevectors q are in the reciprocal axes of the conventional cell.", "The vibrations are calculated without spin–orbit coupling, which can shift them with such heavy atoms.", "The remaining notes are on the crystal's structure and ground state.", "r²SCAN puts Cu's and Ag's filled d levels too high, so such a compound's gap is typically 0.8 to 1.5 eV too narrow, and can close."], "caution": "Some of these results are doubtful; see the notes after them.", "structure": {"cell": {"a": 5.834, "b": 10.142, "c": 6.689, "beta": 107.87}, "sites": [["Ag", "2a", 0, 0, 0], ["Ag", "4g", 0, 0.3494, 0], ["Bi", "2d", 0, 0.5, 0.5], ["Cd", "4h", 0, 0.1669, 0.5], ["O", "4i", 0.1289, 0, 0.3252], ["O", "8j", 0.0926, 0.3454, 0.325]], "relaxed_in": "r²SCAN", "starting_structure": "a guess, made by putting other elements into another crystal's structure, and relaxing or resizing it with learned potentials"}, "values": {"conductivity_W_per_m_K": null}, "ground_state": {"method": "r²SCAN", "program": "dft", "energy_above_hull_meV_per_atom": 0, "magnetic_order": "none"}, "notes_on_the_results": {"notes": ["The conductivity isn't settled, since at 600 K the calculated widths of its phonons are on average 8.3% of their frequencies, and we trust this perturbation theory only up to 8%. Without four-phonon scattering, whose calculated rates are unsure once they are so high, the mean width would be 3.9%. The fitted force constants give no imaginary phonon.", "The solution itself came to 2.29 W/(m K), as a mean over directions. That and the figures below may be far off, and count as no values. In our tests, crystals that were too anharmonic mostly came out at 0.4 to 0.9 times their measured conductivities, but CuI at 4 times. The force constants were fitted to the forces in 118 randomly displaced supercells, without the long-range forces of Born charges, which need a gap.", "By direction, the solution came to 1.65 W/(m K) along a, 1.58 along b and 3.52 along c, and its principal values are 1.58, 1.64 and 3.66. The lowest lies along b.", "The heat capacity is 2.52 MJ/(m³ K). In displacements as large as classical thermal motion's, the cubic forces are 27% of the harmonic ones. The strongest bonds set that figure, which says little of a loosely held atom. Over all the modes, most of which carry little heat, the phonons' widths are on average 8.3% of their frequencies, and would be 3.9% without four-phonon scattering. Four-phonon collisions make 33% of the scattering of those that carry the heat.", "Half of the heat is carried by phonons below 27 cm⁻¹, and nine tenths below 154, in a spectrum that reaches 598. Half is carried by free paths of over 34 nm, in modes that hold 0.40% of the heat capacity. Half is carried by phonons that are faster than 2.3 km/s, and half by those that live longer than 12 ps. These medians follow whichever modes still carry the heat, so more scattering can raise them. Those figures are of the mean over directions. In the worst one, half of the heat is carried by modes that hold 0.34% of the heat capacity, and the carriers' velocities have a median component that way of 1.5 km/s, and their lifetimes a median of 6.9 ps. In the best, those are 0.10%, 3.2 km/s and 20 ps.", "By frequency, in steps of 25 cm⁻¹ from zero, the shares of the heat are 47, 17, 5, 7, 8, 6, 3, 3 and 0%, with 5% above 225. By branch, counted from the lowest at each wavevector, the first 6 carry 43, 16, 4, 1, 0 and 2%, and the other 30 together 34%.", "These are the 8 modes with the largest shares of the heat on this mesh of 810 wavevectors, each with its number of equivalent wavevectors, its frequency, speed and lifetime, and their joint share: branch 1 at q = (1/9, 1/5, 0), ×4, 12 cm⁻¹, 4.4 km/s, 50 ps, 8.4%; branch 1 at q = (1/9, 0, 0), ×2, 11 cm⁻¹, 4.8 km/s, 69 ps, 8.1%; branch 2 at q = (1/9, 1/5, −1/9), ×4, 21 cm⁻¹, 3.9 km/s, 20 ps, 2.7%; branch 2 at q = (0, 1/5, 0), ×2, 13 cm⁻¹, 2.0 km/s, 93 ps, 2.0%; branch 1 at q = (1/9, 2/5, 0), ×4, 18 cm⁻¹, 3.2 km/s, 28 ps, 2.0%; branch 2 at q = (0, 1/5, 1/9), ×4, 23 cm⁻¹, 2.6 km/s, 34 ps, 1.9%; branch 1 at q = (2/9, 1/5, 0), ×4, 23 cm⁻¹, 3.9 km/s, 19 ps, 1.8%; branch 1 at q = (2/9, 1/5, −1/9), ×4, 17 cm⁻¹, 3.3 km/s, 24 ps, 1.8%. The modes nearest Γ also stand for the longer waves that the mesh misses, so their shares, and those of the lowest frequencies, depend on the mesh. The four-phonon rates are sampled at random, so the lifetime and share of a mode that is scattered mostly that way can be far off.", "It would be 103% higher without four-phonon scattering, the same with one isotope of each element, and the same by relaxation times. The rise without four-phonon scattering is more than those collisions' share suggests, partly since it rests on modes with little other scattering, which are sampled coarsely. Tunnelling between modes gives 14% of it, or 0.32 W/(m K), which is left out of the shares of the heat above. Tunnelling isn't calculated again for any figure in grains, with one isotope or without four-phonon scattering. Our own correction for the longest sound waves, which phono3py's mesh samples poorly, gives 12% of the conductivity. In grains of 100 nm, whose walls scatter every phonon, it is 1.66 W/(m K), or 72% as much.", "At 600 K its phonons are strongly damped. Heat then also shifts their frequencies, which is left out, and can change the value by a third or more.", "A separate calculation of its harmonic spectrum, by frozen waves, found no imaginary mode at its own wavevectors."]}, "run_times": {"this_property": ["Drawing of randomly displaced supercells: 2 s on 4 vCPUs (AMD EPYC).", "r²SCAN single point, 122 runs: from 17 s (36 atoms, 36 k-points) to 84 s (60 atoms, 60 k-points) on 16 vCPUs (AMD EPYC), summing to 72 min.", "phono3py and FourPhonon, phonon Boltzmann transport with three-phonon scattering and randomly sampled four-phonon processes, after a fit of force constants to given forces (12 atoms, 810 three-phonon q-points): 5.2 min on 16 vCPUs (AMD EPYC).", "Together these used 21 vCPU-hours."]}}